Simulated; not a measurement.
{"material": "Fm-3m BaF₂(111) on Fm-3m Cu(111)", "what": "A dielectric film's permittivity, and the inverse capacitance of its ideal interface, calculated in r²SCAN+rVV10", "check_against_measurements": "The interface capacitance from this method failed its check against measurements, so it is only an ideal, abrupt interface's and shouldn't be taken for a real device's. On six measured capacitors it did worse than guessing, being about 60 m²/F too low for two of amorphous Al₂O₃, for which sapphire stood in, and from 7 too low to 9 too high for the others. The permittivities were far better than guessing, but also missed the bars that were set beforehand: the static one through a few crystals with soft modes, and the electronic one narrowly.", "cell": {"method": "Both lattices are from r²SCAN+rVV10 in VASP, and the electrode is strained to fit the film. This is the pair's smallest fit, whose faces needn't be those that would grow. The learned potential PET-MAD, with D3's dispersion, relaxed 32 placings and chose the endings and how the two lie. r²SCAN+rVV10 in our DFT code then relaxed the stack to 0.01 eV/Å, within any symmetry that it nearly had, and with the electrode's last 3 Å held where that potential left it. The DFT runs have no spin. It wasn't searched for unstable modes, and nothing tests whether the two would react.", "film": {"bulk_lattice_lengths_A": [6.155, 6.155, 6.155], "atoms": 18, "thickness_between_outer_atoms_A": 19.4, "plane_at_the_interface_before_relaxing": "1 F"}, "electrode": {"bulk_lattice_lengths_A": [3.569, 3.569, 3.569], "atoms": 15, "thickness_between_outer_atoms_A": 8.3, "plane_at_the_interface_before_relaxing": "3 Cu", "strain_in_the_plane": "−0.4% and −0.4%"}, "shortest_distance_across": "2.23 Å, from the electrode's Cu to the film's F"}, "definitions": "The permittivity is along the film's normal. For a film of thickness t, 1/C per area is t/(ε ε₀) plus this one interface's inverse capacitance, and a capacitor's other interface adds its own. t counts from where the film would begin if all its atoms had the density of its middle, and each Å by which that plane is moved into the film adds 11.29/ε m²/F. A negative value only means that the film acts thinner than t. The added oxide thickness is the same quantity in Å of SiO₂. The electrode's imperfect screening is included. A small part of that, the Fermi level's rise within its bands, was worked out from its levels outside the program. Here t counts from 1.26 Å above the electrode's highest atom. Our DFT code's own output counts t from the input's dielectric_boundary, midway between the two sides, and lacks that small part, so it prints another value.", "with_relaxed_ions": {"method": "r²SCAN+rVV10, on 7×7 k-points with 0.15 eV of Gaussian smearing. A charged sheet over the film draws in 3×10¹² electrons per cm², and the values come from a straight line through the potential's change in the film. The ions relax in its field, at 0 K, with the film free along its normal and in shear but clamped in its plane. Constant forces cancel those that the first relaxation left.", "program": "Our DFT code (PAW, 500 eV)", "known_error": "The permittivity was a median of 4% from measurements at room temperature, on 39 crystals, but four of the five measured above 30 came out 18 to 110% too high. The inverse capacitance failed its check, and in trials on about 40 stacks a thicker film, a tighter relaxation or an electrode's finer k-mesh moved it by up to 0.8 m²/F, but for one that then fell into another structure.", "errors_from_the_lines_bend_and_any_leak_alone": {"permittivity": 0.02, "inverse_capacitance_m2_per_F": 0.05}, "static_permittivity": 7.4, "inverse_interface_capacitance_m2_per_F": -1.1, "added_oxide_thickness_A": -0.4}, "with_frozen_ions": {"method": "r²SCAN+rVV10, on 7×7 k-points with 0.15 eV of Gaussian smearing. A charged sheet over the film draws in 3×10¹² electrons per cm², and the values come from a straight line through the potential's change in the film. The ions are frozen.", "program": "Our DFT code (PAW, 500 eV)", "known_error": "The permittivity was 5% too high on average, against 36 measured crystals. This inverse capacitance wasn't compared with measurements. A k-mesh twice as fine moved it by up to 0.3 m²/F on ten electrodes. VASP repeated it within 0.5 on five of the six stacks that had a value in both codes.", "errors_from_the_lines_bend_and_any_leak_alone": {"permittivity": 0.001, "inverse_capacitance_m2_per_F": 0.03}, "electronic_permittivity": 2.3, "inverse_interface_capacitance_m2_per_F": -0.5, "added_oxide_thickness_A": -0.2}, "bulk_crystal": {"method": "The dielectric response of the film's bulk crystal in r²SCAN+rVV10, along the film's normal, at 0 K and in a fixed cell", "program": "our DFT code", "known_error": "Against measurements, the electronic value was 5% too high on average (41 crystals). The static one was a median of 5% off (43), but up to 60% too high where a mode is soft, and over three times too high in rutile.", "pressure_at_this_lattice_GPa": 0.2, "static_permittivity": 7.33, "electronic_permittivity": 2.3}, "structure": {"about": "As relaxed above. The first 18 atoms are the film's.", "cell_in_the_plane_A": [[4.352, 0.0], [-2.176, 3.769]], "symbols": "F Ba F F Ba F F Ba F F Ba F F Ba F F Ba F Cu Cu Cu Cu Cu Cu Cu Cu Cu Cu Cu Cu Cu Cu Cu", "positions_A": "2.18 3.77 35.97; 2.18 1.25 35.17; 0.00 2.51 34.26; 2.18 1.25 32.53; 0.00 2.51 31.62; 0.00 0.00 30.73; 0.00 2.51 28.94; 0.00 0.00 28.05; 2.18 1.25 27.16; 0.00 0.00 25.38; 2.18 1.25 24.49; 0.00 2.51 23.60; 2.18 1.25 21.82; 0.00 2.51 20.93; 2.18 3.77 20.03; 0.00 2.51 18.28; -2.17 3.77 17.38; 2.18 1.25 16.56; -0.72 1.25 6.00; 0.00 2.51 8.03; -1.44 2.52 10.09; 3.61 1.26 12.14; 0.00 2.51 14.15; 1.46 2.51 6.00; -2.17 3.77 8.03; 0.73 3.76 10.09; 1.46 2.49 12.14; 0.00 0.00 14.09; -0.72 3.77 6.00; 2.18 1.25 8.03; 0.72 1.25 10.09; 1.47 0.01 12.14; 2.18 1.25 14.32"}, "run_times": ["structure search with the learned potential PET-MAD and D3 (33 atoms): 59 s on 16 vCPUs (AMD EPYC).", "r²SCAN+rVV10 relaxation of the stack in our DFT code (33 atoms): 78 s on 16 vCPUs (AMD EPYC).", "r²SCAN+rVV10 gating of the stack with frozen ions in our DFT code (33 atoms): 97 s on 16 vCPUs (AMD EPYC).", "r²SCAN+rVV10 gating of the stack with relaxed ions in our DFT code (33 atoms): 253 s on 16 vCPUs (AMD EPYC).", "r²SCAN+rVV10 dielectric response of the bulk crystal in our DFT code (3 atoms): 16 s on 16 vCPUs (AMD EPYC)."]}